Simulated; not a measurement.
{"formula": "Zr3Fe8Ga", "space_group": "R3m", "property": "plasma frequency and Fermi velocity", "method": {"name": "r²SCAN", "program": "The DFT code and BoltzTraP2 26.3.1", "known_error": "In our tests on 28 metals, its plasma frequencies missed the measured ones by 13% in the median and were mostly too high, most of all in the magnets Fe and FeSn, at 1.7 and 2.6 times the measured."}, "notes": ["BoltzTraP2 interpolated the bands from 826 irreducible k-points. The sums over the Fermi surface are at 300 K, without spin–orbit coupling. The plasma frequency is Drude's, unscreened. All electrons are taken to have one mean free path λ, which isn't calculated. Correlations that make electrons heavier are left out.", "These are the figures of the magnetic order that is given, and can change much with that order.", "The remaining notes are on the crystal's structure and ground state.", "r²SCAN puts the magnetic metals Cr, Fe and Co too low in energy beside many of their compounds, so one that has been made can seem unstable, most of all where that element is among its competing phases.", "r²SCAN can give a metal moments that are too large, or that the real one lacks, and can choose the wrong order."], "structure": {"cell": {"a": 4.955, "c": 24.247}, "sites": [["Zr", "3a", 0, 0, 0], ["Zr", "3a", 0, 0, 0.1279], ["Zr", "3a", 0, 0, 0.5075], ["Fe", "3a", 0, 0, 0.315], ["Fe", "3a", 0, 0, 0.8152], ["Fe", "9b", 0.1666, 0.8334, 0.398], ["Fe", "9b", 0.1675, 0.8325, 0.8993], ["Ga", "3a", 0, 0, 0.6304]], "relaxed_in": "r²SCAN", "starting_structure": "a calculated one from the Open Quantum Materials Database"}, "values": {"plasma_frequency_eV": 2.56, "rms_fermi_velocity_1e5_m_per_s": 2.63, "resistivity_times_mean_free_path_1e-16_ohm_m2": 22.4, "lowest_plasma_frequency_eV": 2.47, "highest_plasma_frequency_eV": 2.6, "resistivity_times_mean_free_path_along_best_axis_1e-16_ohm_m2": 21.6, "resistivity_times_mean_free_path_along_worst_axis_1e-16_ohm_m2": 24.2, "spin_polarisation_of_current_percent": 42}, "ground_state": {"method": "r²SCAN", "program": "dft", "energy_above_hull_meV_per_atom": 57, "magnetic_order": "ferrimagnetic"}, "notes_on_the_results": {"notes": ["The plasma frequency is 2.60 eV in the ab plane and 2.47 along c, with a root mean square of 2.56.", "The resistivity times λ is 21.6 × 10⁻¹⁶ Ω m² in the ab plane and 24.2 along c, with a harmonic mean of 22.4.", "The mean plasma frequency is 2.16 eV for the majority spin and 1.37 eV for the minority spin, which add in squares. In these sums the two spins have 0.28 and 0.24 states per eV and atom, with root-mean-square velocities of 3.02 and 2.09 × 10⁵ m/s. With one relaxation time, the current's spin polarisation is 42%, in favour of the majority spin."]}, "run_times": {"this_property": ["r²SCAN single point with band energies, 8 runs (12 atoms, 512 k-points, spin-polarised): from 25 s (bands at 58 k-points) to 84 s (bands at 413 k-points) on 16 vCPUs (AMD EPYC), summing to 8.6 min.", "BoltzTraP2, band interpolation and Boltzmann transport, 4 runs (12 atoms, 16 bands): from 5 s (132 irreducible k-points) to 12 s (826 irreducible k-points) on 4 vCPUs, summing to 33 s.", "Together these used 2.3 vCPU-hours."]}}